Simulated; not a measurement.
{"formula": "Li2TaNbS4", "space_group": "P-6m2", "property": "orbital make-up of the electronic states", "method": {"name": "r²SCAN, with Löwdin's projections of the states", "program": "our DFT code", "known_error": "In our tests on 61 crystals, our DFT code and VASP agreed within 0.05 eV on a centre and 1 point on a share nine times in ten, but another choice of orbitals often changes a share by 10 to 60% of itself, and typically moves a centre by 0.1 eV, or by 0.3 for an early metal's d and 0.7 for a metal's p."}, "notes": ["Our DFT code projects the states on free atoms' orbitals, made orthogonal by Löwdin's method, and our own script averages over energy, so counts and shares are approximate.", "A shell's centre is the mean energy of the middle 80% of its filled states, over all its element's atoms, and its marks are the means around their 10% and 90% points. Its count includes its share of the bonds, so a formally empty shell has one too.", "Energies are from the valence-band top, and states are counted down to −17 eV. A shell may have gaps between its marks, so its centre is a mean and needn't be a level. Weight in a distant band can pull a mark far out, and the centre too.", "The shares of the highest filled and the lowest empty state are means over any states that are degenerate with them. Those within 0.3 eV can differ, since a flatter band nearby can outweigh that state.", "The rest of the states lies in shells that aren't named, such as most elements' outer s, or in no orbital, as between the atoms. Most metals' empty p shells aren't projected on, so their neighbours' counts and shares take in part of that weight.", "These states are calculated without spin–orbit coupling, which would split Ta 5d."], "structure": {"cell": {"a": 3.359, "c": 12.9}, "sites": [["Li", "2g", 0, 0, 0.2498], ["Ta", "1a", 0, 0, 0], ["Nb", "1b", 0, 0, 0.5], ["S", "2h", "1/3", "2/3", 0.1216], ["S", "2i", "2/3", "1/3", 0.3778]], "relaxed_in": "r²SCAN", "starting_structure": "a calculated one from the Open Quantum Materials Database"}, "values": {"filled_shells": {"Ta 5d": {"electrons_per_atom": 4.0, "centre_eV": null, "lower_mark_eV": null, "upper_mark_eV": -1.0}, "Nb 4d": {"electrons_per_atom": 4.2, "centre_eV": -3.75, "lower_mark_eV": null, "upper_mark_eV": -1.1}, "S 3p": {"electrons_per_atom": 4.7, "centre_eV": -4.83, "lower_mark_eV": -6.8, "upper_mark_eV": -3.1}}, "shares_within_0.3_eV_of_the_valence_band_top_percent": {"Ta 5d": 51, "S 3p": 24, "Nb 4d": 20, "the rest": 6}, "shares_within_0.3_eV_of_the_conduction_band_bottom_percent": {"Nb 4d": 45, "S 3p": 21, "Ta 5d": 14, "the rest": 20}, "shares_of_the_highest_filled_state_percent": {"Ta 5d": 44, "Nb 4d": 25, "S 3p": 24, "the rest": 6}, "shares_of_the_lowest_empty_state_percent": {"Nb 4d": 41, "S 3p": 19, "Ta 5d": 18, "the rest": 23}}, "ground_state": {"method": "r²SCAN", "program": "our DFT code", "energy_above_hull_meV_per_atom": 0, "magnetic_order": "none"}, "notes_on_the_results": {"notes": ["Part of Ta 5d lies far down, among the s bands, which pull its lower mark down to −10.1 eV, and can pull its centre too, which comes out at −3.78 eV, so neither is given as a value.", "Part of Nb 4d lies far down, among the s bands, which pull its lower mark down to −9.7 eV, so that isn't given as a value.", "The remaining notes are on the crystal's structure and ground state.", "At its size, the gap in r²SCAN is typically 20 to 40% too narrow, by our tests, and can be under half the real one."]}, "run_times": {"this_property": ["Our DFT code, r²SCAN single point with density of states (8 atoms, 300 k-points, 1,805-point k-mesh for the density of states): 7 s on 16 vCPUs (AMD EPYC)."]}}